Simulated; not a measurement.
{"pair": "C–F", "atomic_numbers": [6, 9], "series": ["Short-range repulsion between C and another atom", "Short-range repulsion between F and another atom"], "about": "The energy of two neutral atoms as they're pushed together, over that of the separate atoms in the same method. It sets how an ion scatters and slows in plasma etching, sputtering and implantation. Each value is that of the lowest electronic state found with the nuclei at rest. A real collision can be too fast to stay in that state, and can eject electrons, and in a solid the neighbours change the last few eV.", "method": "All-electron calculations in PySCF, spin-unrestricted, with scalar relativity (spin-free X2C), Gaussian nuclei, density fitting and no spin–orbit coupling. The basis is Dyall's uncontracted all-electron triple-zeta one, to which we added even-tempered diffuse functions, and d and f functions in its gaps. It has no counterpoise correction. Of the functionals, r²SCAN is the main one, and only ωB97M-V has a term for dispersion.", "search": "At each distance r²SCAN searched the spins and the numbers of filled σ, π, δ and φ orbitals, in the like double-zeta basis, with real orbitals and the symmetry C2v. It moved one electron at a time, tried the neighbouring distances' configurations and orbitals, and tried opposite spins on the two atoms. The other methods ranked up to twelve of its configurations within 2 eV of its lowest, in that basis. Its own lowest few and each of theirs were then run in the triple-zeta basis, where each method gives its lowest. They all start from r²SCAN's orbitals, so they can miss a state that it puts higher or lacks, as where Hartree–Fock would part the two spins further, or slide into another of the same symmetry. No solution's stability was tested, so one may be a saddle point, and too high. For each free atom, up to eight within 2 eV were run in every method. A d-block atom was also run from every high-spin filling of its s and d orbitals, and of their hybrids. Under about 100 eV, Hartree–Fock then made a like search of its own for the pair, and gives the lower of its two results. MP2 and CCSD(T) weren't run on that search's states.", "correlated_methods": "CCSD(T) is unrestricted MP2 in the triple-zeta basis, plus the difference between CCSD(T) and MP2 in the double-zeta one, without its highest empty orbitals. For the pair it's the lowest over the configurations that are lowest in r²SCAN, ωB97M-V or MP2. A run with an amplitude over 0.6 has broken down, and isn't counted, for the pair or for an atom. CCSD(T) also needs the same Hartree–Fock determinant in both bases. So under 100 eV it isn't given where a jump in the difference between their MP2 correlation energies suggests otherwise, as at about 0.2% of points. MP2 and CCSD(T) correlate all 15 electrons.", "formulas": "ZBL, Kr–C and Molière aren't calculations of this pair. They're the general screened Coulomb formulas that simulators of sputtering and implantation use, with the last two on Firsov's screening length, as in SDTrimSP's manual (Mutzke et al., report IPP 2019-02).", "numerical_checks": "A sample of 89 pairs was searched again, about twice as widely. Atoms with open d shells are the hardest to search, and there is one such atom in 39 of those pairs, and two in 14. Of the sample's 1845 distances, the second search was over 0.05 eV lower at 5 (at worst by 0.08 eV, for Mg–La at 2.2 Å, or 4% of its energy of 2.11 eV), and the first at 4 (at worst by 0.12 eV, for Br–Zr at 2 Å, or 7.1% of its energy of -1.67 eV). At 24 test geometries of 12 pairs, a much finer grid, exact integrals on the same density, and dropping fewer nearly dependent functions each moved r²SCAN's repulsion by at most 0.004 eV, and at most 0.7%.", "lab_check": "This sort of pair hasn't been checked against measurements, which we have only for pairs of noble gases. Pairs of noble gases missed our check against 26 curves of 14 pairs, which were fitted to the scattering of fast beams between 1954 and 1974, and mostly come from one review (Leonas, Sov. Phys. Usp. 15, 266 (1973)). At the middles of those curves, from 0.4 to 78 eV, r²SCAN's closest approach is off by a mean 5.4% (the mark was 5%, the signed mean is +3.7% and the worst 13%), CCSD(T)'s by 5.4% and the ZBL formula's by 9.7%. In its changes between pairs, of a mean 0.61 Å, r²SCAN is off by 21% (the mark was a third), with the right sign in 219 of the 222 over 0.1 Å.", "free_atoms_in_r²SCAN": {"C": {"spin": 2, "highest_filled_level_eV": -6.57}, "F": {"spin": 1, "highest_filled_level_eV": -10.77}}, "energies_eV": [{"distance_Å": 0.05, "r²SCAN": 11171.2, "LDA": 11170.9, "PBE0": 11172.2, "ωB97M-V": 11172.6, "Hartree–Fock": 11174.3, "MP2": 11172.2, "CCSD(T)": 11172.5, "ZBL": 10936.6, "Kr–C": 11444.7, "Molière": 10896.5}, {"distance_Å": 0.07, "r²SCAN": 7152.6, "LDA": 7150.1, "PBE0": 7153.7, "ωB97M-V": 7154.7, "Hartree–Fock": 7157.1, "MP2": 7154.4, "CCSD(T)": 7154.6, "ZBL": 6926.8, "Kr–C": 7318.2, "Molière": 6959.7}, {"distance_Å": 0.1, "r²SCAN": 4286.9, "LDA": 4283.0, "PBE0": 4287.8, "ωB97M-V": 4289.1, "Hartree–Fock": 4291.7, "MP2": 4288.9, "CCSD(T)": 4289.1, "ZBL": 4109.5, "Kr–C": 4387.7, "Molière": 4181.5}, {"distance_Å": 0.125, "r²SCAN": 3017.6, "LDA": 3013.4, "PBE0": 3018.1, "ωB97M-V": 3019.3, "Hartree–Fock": 3021.2, "MP2": 3018.9, "CCSD(T)": 3019.1, "ZBL": 2893.9, "Kr–C": 3113.1, "Molière": 2973.0}, {"distance_Å": 0.15, "r²SCAN": 2214.2, "LDA": 2210.4, "PBE0": 2214.7, "ωB97M-V": 2215.7, "Hartree–Fock": 2216.7, "MP2": 2215.1, "CCSD(T)": 2215.3, "ZBL": 2137.6, "Kr–C": 2317.3, "Molière": 2216.5}, {"distance_Å": 0.2, "r²SCAN": 1302.2, "LDA": 1298.5, "PBE0": 1302.2, "ωB97M-V": 1303.4, "Hartree–Fock": 1303.3, "MP2": 1302.2, "CCSD(T)": 1302.7, "ZBL": 1278.9, "Kr–C": 1411.2, "Molière": 1353.1}, {"distance_Å": 0.25, "r²SCAN": 839.9, "LDA": 836.0, "PBE0": 839.7, "ωB97M-V": 840.8, "Hartree–Fock": 840.6, "MP2": 839.6, "CCSD(T)": 840.2, "ZBL": 828.5, "Kr–C": 933.5, "Molière": 898.6}, {"distance_Å": 0.3, "r²SCAN": 584.0, "LDA": 580.1, "PBE0": 583.6, "ωB97M-V": 584.7, "Hartree–Fock": 584.6, "MP2": 583.7, "CCSD(T)": 584.2, "ZBL": 565.5, "Kr–C": 652.0, "Molière": 632.4}, {"distance_Å": 0.35, "r²SCAN": 420.7, "LDA": 416.6, "PBE0": 420.5, "ωB97M-V": 421.1, "Hartree–Fock": 423.9, "MP2": 421.3, "CCSD(T)": 421.9, "ZBL": 400.8, "Kr–C": 473.1, "Molière": 464.5}, {"distance_Å": 0.4, "r²SCAN": 301.3, "LDA": 297.7, "PBE0": 301.0, "ωB97M-V": 301.5, "Hartree–Fock": 303.9, "MP2": 301.6, "CCSD(T)": 302.2, "ZBL": 292.5, "Kr–C": 353.1, "Molière": 352.6}, {"distance_Å": 0.45, "r²SCAN": 214.0, "LDA": 210.8, "PBE0": 213.6, "ωB97M-V": 214.1, "Hartree–Fock": 216.0, "MP2": 214.0, "CCSD(T)": 214.6, "ZBL": 218.6, "Kr–C": 269.4, "Molière": 274.6}, {"distance_Å": 0.5, "r²SCAN": 150.8, "LDA": 148.0, "PBE0": 150.4, "ωB97M-V": 150.8, "Hartree–Fock": 152.4, "MP2": 150.7, "CCSD(T)": 151.2, "ZBL": 166.6, "Kr–C": 209.2, "Molière": 218.2}, {"distance_Å": 0.6, "r²SCAN": 73.19, "LDA": 70.93, "PBE0": 72.88, "ωB97M-V": 73.12, "Hartree–Fock": 74.44, "MP2": 72.9, "CCSD(T)": 73.42, "ZBL": 101.4, "Kr–C": 131.5, "Molière": 144.1}, {"distance_Å": 0.7, "r²SCAN": 33.94, "LDA": 31.94, "PBE0": 33.74, "ωB97M-V": 33.87, "Hartree–Fock": 35.22, "MP2": 33.66, "CCSD(T)": 34.14, "ZBL": 64.84, "Kr–C": 86.31, "Molière": 99.39}, {"distance_Å": 0.8, "r²SCAN": 13.51, "LDA": 11.65, "PBE0": 13.4, "ωB97M-V": 13.49, "Hartree–Fock": 15.53, "MP2": 13.53, "CCSD(T)": 13.97, "ZBL": 43.04, "Kr–C": 58.57, "Molière": 70.56}, {"distance_Å": 0.9, "r²SCAN": 2.961, "LDA": 1.225, "PBE0": 2.843, "ωB97M-V": 2.911, "Hartree–Fock": 4.99, "MP2": 2.914, "CCSD(T)": 3.314, "ZBL": 29.42, "Kr–C": 40.83, "Molière": 51.13}, {"distance_Å": 1.0, "r²SCAN": -2.314, "LDA": -3.946, "PBE0": -2.415, "ωB97M-V": -2.369, "Hartree–Fock": -0.237, "MP2": -2.38, "CCSD(T)": -2.013, "ZBL": 20.58, "Kr–C": 29.12, "Molière": 37.62}, {"distance_Å": 1.1, "r²SCAN": -4.753, "LDA": -6.296, "PBE0": -4.818, "ωB97M-V": -4.793, "Hartree–Fock": -2.588, "MP2": -4.812, "CCSD(T)": -4.475, "ZBL": 14.67, "Kr–C": 21.15, "Molière": 28.0}], "closest_approach": {"about": "The turning point of a head-on collision with that energy in the centre-of-mass frame, by interpolating each method's energies.", "values": [{"energy_eV": 1, "distance_Å": {"r²SCAN": 0.929, "LDA": 0.903, "PBE0": 0.928, "ωB97M-V": 0.929, "Hartree–Fock": 0.968, "MP2": 0.929, "CCSD(T)": 0.935, "ZBL": 2.072, "Kr–C": 2.279, "Molière": 2.388}, "formulas'_errors_in_%_of_r²SCAN's_distance": {"ZBL": 122.9, "Kr–C": 145.2, "Molière": 157.0}, "of_the_methods_but_Hartree–Fock": {"spread_in_%_of_r²SCAN's_distance": 3.4, "against_ZBL": "all stop the atoms closer together"}}, {"energy_eV": 3, "distance_Å": {"r²SCAN": 0.899, "LDA": 0.877, "PBE0": 0.898, "ωB97M-V": 0.899, "Hartree–Fock": 0.93, "MP2": 0.899, "CCSD(T)": 0.904, "ZBL": 1.635, "Kr–C": 1.817, "Molière": 1.939}, "formulas'_errors_in_%_of_r²SCAN's_distance": {"ZBL": 81.8, "Kr–C": 102.0, "Molière": 115.6}, "of_the_methods_but_Hartree–Fock": {"spread_in_%_of_r²SCAN's_distance": 3.0, "against_ZBL": "all stop the atoms closer together"}}, {"energy_eV": 10, "distance_Å": {"r²SCAN": 0.826, "LDA": 0.812, "PBE0": 0.826, "ωB97M-V": 0.826, "Hartree–Fock": 0.844, "MP2": 0.827, "CCSD(T)": 0.83, "ZBL": 1.219, "Kr–C": 1.355, "Molière": 1.471}, "formulas'_errors_in_%_of_r²SCAN's_distance": {"ZBL": 47.5, "Kr–C": 63.9, "Molière": 78.0}, "of_the_methods_but_Hartree–Fock": {"spread_in_%_of_r²SCAN's_distance": 2.2, "against_ZBL": "all stop the atoms closer together"}}, {"energy_eV": 30, "distance_Å": {"r²SCAN": 0.715, "LDA": 0.707, "PBE0": 0.714, "ωB97M-V": 0.715, "Hartree–Fock": 0.721, "MP2": 0.714, "CCSD(T)": 0.716, "ZBL": 0.895, "Kr–C": 0.991, "Molière": 1.076}, "formulas'_errors_in_%_of_r²SCAN's_distance": {"ZBL": 25.2, "Kr–C": 38.6, "Molière": 50.6}, "of_the_methods_but_Hartree–Fock": {"spread_in_%_of_r²SCAN's_distance": 1.2, "against_ZBL": "all stop the atoms closer together"}}, {"energy_eV": 100, "distance_Å": {"r²SCAN": 0.557, "LDA": 0.554, "PBE0": 0.557, "ωB97M-V": 0.557, "Hartree–Fock": 0.559, "MP2": 0.557, "CCSD(T)": 0.558, "ZBL": 0.603, "Kr–C": 0.664, "Molière": 0.698}, "formulas'_errors_in_%_of_r²SCAN's_distance": {"ZBL": 8.2, "Kr–C": 19.2, "Molière": 25.3}, "of_the_methods_but_Hartree–Fock": {"spread_in_%_of_r²SCAN's_distance": 0.7, "against_ZBL": "all stop the atoms closer together"}}, {"energy_eV": 300, "distance_Å": {"r²SCAN": 0.4006, "LDA": 0.3989, "PBE0": 0.4005, "ωB97M-V": 0.4008, "Hartree–Fock": 0.4019, "MP2": 0.4008, "CCSD(T)": 0.4011, "ZBL": 0.3959, "Kr–C": 0.4297, "Molière": 0.4318}, "formulas'_errors_in_%_of_r²SCAN's_distance": {"ZBL": -1.2, "Kr–C": 7.3, "Molière": 7.8}, "of_the_methods_but_Hartree–Fock": {"spread_in_%_of_r²SCAN's_distance": 0.6, "against_ZBL": "all stop the atoms farther apart"}}, {"energy_eV": 1000, "distance_Å": {"r²SCAN": 0.229, "LDA": 0.2285, "PBE0": 0.2289, "ωB97M-V": 0.2291, "Hartree–Fock": 0.2291, "MP2": 0.2289, "CCSD(T)": 0.229, "ZBL": 0.2274, "Kr–C": 0.2411, "Molière": 0.2361}, "formulas'_errors_in_%_of_r²SCAN's_distance": {"ZBL": -0.7, "Kr–C": 5.3, "Molière": 3.1}, "of_the_methods_but_Hartree–Fock": {"spread_in_%_of_r²SCAN's_distance": 0.2, "against_ZBL": "all stop the atoms farther apart"}}, {"energy_eV": 3000, "distance_Å": {"r²SCAN": 0.1254, "LDA": 0.1253, "PBE0": 0.1255, "ωB97M-V": 0.1255, "Hartree–Fock": 0.1255, "MP2": 0.1255, "CCSD(T)": 0.1255, "ZBL": 0.1222, "Kr–C": 0.128, "Molière": 0.1243}, "formulas'_errors_in_%_of_r²SCAN's_distance": {"ZBL": -2.6, "Kr–C": 2.0, "Molière": -0.9}, "of_the_methods_but_Hartree–Fock": {"spread_in_%_of_r²SCAN's_distance": 0.1, "against_ZBL": "all stop the atoms farther apart"}}]}, "momentum_transfer_cross_section": {"about": "The classical scattering integral of 1 − cos θ over the impact area, at that energy in the centre-of-mass frame, by our own quadrature. A calculated curve counts only where it's positive, so the pair's attraction is left out. The nuclear stopping is the energy that the moving atom loses to one at rest, integrated over the impact area, and so is that area times half its loss in a head-on collision. It's for the elements' mean masses, and leaves out electronic stopping.", "values": [{"energy_eV": 100, "area_Å²": {"r²SCAN": 1.17, "LDA": 1.16, "PBE0": 1.17, "ωB97M-V": 1.17, "Hartree–Fock": 1.18, "MP2": 1.17, "CCSD(T)": 1.17, "ZBL": 1.5, "Kr–C": 1.83, "Molière": 2.09}, "formulas'_errors_in_%_of_r²SCAN's_area": {"ZBL": 27.6, "Kr–C": 55.7, "Molière": 78.6}, "nuclear_stopping": {"C on F": {"energy_in_the_laboratory_eV": 163, "eV_Å²": {"r²SCAN": 90.8, "ZBL": 116.0}}, "F on C": {"energy_in_the_laboratory_eV": 258, "eV_Å²": {"r²SCAN": 144.0, "ZBL": 183.0}}}}, {"energy_eV": 300, "area_Å²": {"r²SCAN": 0.66, "LDA": 0.655, "PBE0": 0.66, "ωB97M-V": 0.66, "Hartree–Fock": 0.663, "MP2": 0.66, "CCSD(T)": 0.661, "ZBL": 0.683, "Kr–C": 0.818, "Molière": 0.867}, "formulas'_errors_in_%_of_r²SCAN's_area": {"ZBL": 3.4, "Kr–C": 23.9, "Molière": 31.3}, "nuclear_stopping": {"C on F": {"energy_in_the_laboratory_eV": 490, "eV_Å²": {"r²SCAN": 153.0, "ZBL": 159.0}}, "F on C": {"energy_in_the_laboratory_eV": 775, "eV_Å²": {"r²SCAN": 243.0, "ZBL": 251.0}}}}, {"energy_eV": 1000, "area_Å²": {"r²SCAN": 0.258, "LDA": 0.256, "PBE0": 0.258, "ωB97M-V": 0.258, "Hartree–Fock": 0.258, "MP2": 0.258, "CCSD(T)": 0.258, "ZBL": 0.248, "Kr–C": 0.286, "Molière": 0.281}, "formulas'_errors_in_%_of_r²SCAN's_area": {"ZBL": -3.6, "Kr–C": 11.0, "Molière": 9.1}, "nuclear_stopping": {"C on F": {"energy_in_the_laboratory_eV": 1632, "eV_Å²": {"r²SCAN": 200.0, "ZBL": 192.0}}, "F on C": {"energy_in_the_laboratory_eV": 2582, "eV_Å²": {"r²SCAN": 316.0, "ZBL": 304.0}}}}, {"energy_eV": 3000, "area_Å²": {"r²SCAN": 0.0853, "LDA": 0.085, "PBE0": 0.0853, "ωB97M-V": 0.0853, "Hartree–Fock": 0.0853, "MP2": 0.0853, "CCSD(T)": 0.0853, "ZBL": 0.0819, "Kr–C": 0.0912, "Molière": 0.0871}, "formulas'_errors_in_%_of_r²SCAN's_area": {"ZBL": -4.0, "Kr–C": 7.0, "Molière": 2.2}, "nuclear_stopping": {"C on F": {"energy_in_the_laboratory_eV": 4897, "eV_Å²": {"r²SCAN": 198.0, "ZBL": 190.0}}, "F on C": {"energy_in_the_laboratory_eV": 7745, "eV_Å²": {"r²SCAN": 313.0, "ZBL": 301.0}}}}]}, "electronic_states": {"about": "In r²SCAN. The screening is the energy as a share of the bare nuclei's repulsion. The spin is the excess of electrons with one spin over those with the other, or 2S. Where S² is well over S(S + 1), the determinant mixes several spin states, and its spin needn't be the true ground state's. Other methods' spins are given where their lowest configuration's differs. A dipole is positive if the second atom's end is. The next configuration's energy is over the lowest's, and is given only where one that was run lies within 1 eV. It has to differ in its numbers of σ, π, δ or φ electrons, or of doubly filled orbitals.", "values": [{"distance_Å": 0.05, "screening": 0.718, "electrons": "9 σ, 6 π", "spin": 3, "S²": 3.75, "highest_filled_level_eV": -6.83, "dipole_D": 0.35, "spin_in_other_methods": {"LDA": 1, "PBE0": 1, "ωB97M-V": 1, "CCSD(T)": 1}, "next_configuration_eV": 0.13, "starts_tried": 9}, {"distance_Å": 0.07, "screening": 0.644, "electrons": "10 σ, 5 π", "spin": 1, "S²": 0.76, "highest_filled_level_eV": -6.04, "dipole_D": -0.49, "starts_tried": 8}, {"distance_Å": 0.1, "screening": 0.551, "electrons": "10 σ, 5 π", "spin": 1, "S²": 0.77, "highest_filled_level_eV": -5.6, "dipole_D": -0.9, "next_configuration_eV": 0.64, "starts_tried": 8}, {"distance_Å": 0.125, "screening": 0.485, "electrons": "10 σ, 5 π", "spin": 1, "S²": 0.77, "highest_filled_level_eV": -5.43, "dipole_D": -1.21, "spin_in_other_methods": {"Hartree–Fock": 3}, "next_configuration_eV": 0.11, "starts_tried": 9}, {"distance_Å": 0.15, "screening": 0.427, "electrons": "9 σ, 6 π", "spin": 3, "S²": 3.75, "highest_filled_level_eV": -5.46, "dipole_D": -0.44, "spin_in_other_methods": {"LDA": 1, "ωB97M-V": 1, "CCSD(T)": 1}, "next_configuration_eV": 0.27, "starts_tried": 10}, {"distance_Å": 0.2, "screening": 0.335, "electrons": "9 σ, 6 π", "spin": 3, "S²": 3.75, "highest_filled_level_eV": -5.25, "dipole_D": -0.78, "next_configuration_eV": 0.73, "starts_tried": 7}, {"distance_Å": 0.25, "screening": 0.27, "electrons": "9 σ, 6 π", "spin": 3, "S²": 3.75, "highest_filled_level_eV": -5.12, "dipole_D": -0.99, "next_configuration_eV": 0.95, "starts_tried": 8}, {"distance_Å": 0.3, "screening": 0.225, "electrons": "9 σ, 6 π", "spin": 3, "S²": 3.75, "highest_filled_level_eV": -4.93, "dipole_D": -1.11, "next_configuration_eV": 0.51, "starts_tried": 12}, {"distance_Å": 0.35, "screening": 0.189, "electrons": "11 σ, 4 π", "spin": 1, "S²": 0.75, "highest_filled_level_eV": -2.95, "dipole_D": -2.7, "spin_in_other_methods": {"Hartree–Fock": 3}, "next_configuration_eV": 0.38, "starts_tried": 10}, {"distance_Å": 0.4, "screening": 0.155, "electrons": "11 σ, 4 π", "spin": 1, "S²": 0.75, "highest_filled_level_eV": -2.61, "dipole_D": -2.73, "next_configuration_eV": 0.61, "starts_tried": 7}, {"distance_Å": 0.45, "screening": 0.124, "electrons": "11 σ, 4 π", "spin": 1, "S²": 0.75, "highest_filled_level_eV": -2.51, "dipole_D": -3.08, "next_configuration_eV": 0.61, "starts_tried": 6}, {"distance_Å": 0.5, "screening": 0.097, "electrons": "11 σ, 4 π", "spin": 1, "S²": 0.75, "highest_filled_level_eV": -2.44, "dipole_D": -3.33, "next_configuration_eV": 0.58, "starts_tried": 6}, {"distance_Å": 0.6, "screening": 0.0565, "electrons": "11 σ, 4 π", "spin": 1, "S²": 0.75, "highest_filled_level_eV": -2.36, "dipole_D": -3.61, "next_configuration_eV": 0.42, "starts_tried": 6}, {"distance_Å": 0.7, "screening": 0.0305, "electrons": "10 σ, 5 π", "spin": 1, "S²": 0.75, "highest_filled_level_eV": -1.69, "dipole_D": 3.53, "next_configuration_eV": 0.08, "starts_tried": 6}, {"distance_Å": 0.8, "screening": 0.0139, "electrons": "10 σ, 5 π", "spin": 1, "S²": 0.75, "highest_filled_level_eV": -1.64, "dipole_D": 3.68, "starts_tried": 6}, {"distance_Å": 0.9, "screening": 0.00343, "electrons": "10 σ, 5 π", "spin": 1, "S²": 0.75, "highest_filled_level_eV": -2.12, "dipole_D": 3.03, "starts_tried": 6}, {"distance_Å": 1.0, "screening": -0.00298, "electrons": "10 σ, 5 π", "spin": 1, "S²": 0.75, "highest_filled_level_eV": -2.96, "dipole_D": 2.39, "starts_tried": 6}, {"distance_Å": 1.1, "screening": -0.00672, "electrons": "10 σ, 5 π", "spin": 1, "S²": 0.76, "highest_filled_level_eV": -3.82, "dipole_D": 1.83, "starts_tried": 5}]}, "convergence_with_the_basis": [{"distance_Å": 0.125, "r²SCAN_eV": {"double_zeta": 3021.3, "triple_zeta": 3017.6, "quadruple_zeta": 3017.4}, "triple_over_quadruple_in_%": 0.0}, {"distance_Å": 0.4, "r²SCAN_eV": {"double_zeta": 304.9, "triple_zeta": 301.3, "quadruple_zeta": 301.1}, "triple_over_quadruple_in_%": 0.1}, {"distance_Å": 0.7, "r²SCAN_eV": {"double_zeta": 34.83, "triple_zeta": 33.94, "quadruple_zeta": 33.88}, "triple_over_quadruple_in_%": 0.2}, {"distance_Å": 0.9, "r²SCAN_eV": {"double_zeta": 3.485, "triple_zeta": 2.961, "quadruple_zeta": 2.928}, "triple_over_quadruple_in_%": 1.1}], "against_VASP": {"about": "How close VASP's PAW files can come. These are other runs than those above: r²SCAN without spin and with Fermi smearing of 0.3 eV, for the pair and its atoms, so that both codes treat spin and occupations alike. The values are free energies. VASP had its PBE-made files, a cubic box of 11 Å and the stated cutoff. Its error is against PySCF with all electrons, and includes those of its frozen cores, its overlapping spheres, its cutoff and its box, and that of PySCF's basis. The box's reached 3.5% in tests with Cs, at 3 eV. VASP's error is given as a percentage only where the all-electron repulsion is over 3 eV. A null is a run that didn't converge or finish, as VASP's may not where its spheres overlap far.", "values": [{"distance_Å": 0.45, "all_electrons_eV": 212.2, "VASP_eV": {"C and F at 400 eV": 232.6, "C_h_GW and F_h_GW at 900 eV": 191.9}, "error_in_%": {"C and F at 400 eV": 9.6, "C_h_GW and F_h_GW at 900 eV": -9.5}}, {"distance_Å": 0.5, "all_electrons_eV": 149.0, "VASP_eV": {"C and F at 400 eV": 165.2, "C_h_GW and F_h_GW at 900 eV": 135.8}, "error_in_%": {"C and F at 400 eV": 10.9, "C_h_GW and F_h_GW at 900 eV": -8.8}}, {"distance_Å": 0.6, "all_electrons_eV": 71.32, "VASP_eV": {"C and F at 400 eV": 80.59, "C_h_GW and F_h_GW at 900 eV": 67.43}, "error_in_%": {"C and F at 400 eV": 13.0, "C_h_GW and F_h_GW at 900 eV": -5.5}}, {"distance_Å": 0.7, "all_electrons_eV": 31.87, "VASP_eV": {"C and F at 400 eV": 36.31, "C_h_GW and F_h_GW at 900 eV": 31.1}, "error_in_%": {"C and F at 400 eV": 13.9, "C_h_GW and F_h_GW at 900 eV": -2.4}}, {"distance_Å": 0.8, "all_electrons_eV": 11.67, "VASP_eV": {"C and F at 400 eV": 13.66, "C_h_GW and F_h_GW at 900 eV": 11.51}, "error_in_%": {"C and F at 400 eV": 17.1, "C_h_GW and F_h_GW at 900 eV": -1.4}}, {"distance_Å": 0.9, "all_electrons_eV": 1.272, "VASP_eV": {"C and F at 400 eV": 2.291, "C_h_GW and F_h_GW at 900 eV": 1.225}}, {"distance_Å": 1.0, "all_electrons_eV": -3.915, "VASP_eV": {"C and F at 400 eV": -3.336, "C_h_GW and F_h_GW at 900 eV": -3.939}}, {"distance_Å": 1.1, "all_electrons_eV": -6.288, "VASP_eV": {"C and F at 400 eV": -5.964, "C_h_GW and F_h_GW at 900 eV": -6.3}}, {"distance_Å": 1.2, "all_electrons_eV": -7.168, "VASP_eV": {"C and F at 400 eV": -6.997, "C_h_GW and F_h_GW at 900 eV": -7.173}}, {"distance_Å": 1.3, "all_electrons_eV": -7.278, "VASP_eV": {"C and F at 400 eV": -7.187, "C_h_GW and F_h_GW at 900 eV": -7.279}}, {"distance_Å": 1.4, "all_electrons_eV": -7.0, "VASP_eV": {"C and F at 400 eV": -6.951, "C_h_GW and F_h_GW at 900 eV": -6.997}}, {"distance_Å": 1.5, "all_electrons_eV": -6.538, "VASP_eV": {"C and F at 400 eV": -6.512, "C_h_GW and F_h_GW at 900 eV": -6.532}}, {"distance_Å": 1.6, "all_electrons_eV": -5.995, "VASP_eV": {"C and F at 400 eV": -5.981, "C_h_GW and F_h_GW at 900 eV": -5.988}}]}, "run_times": ["a free atom's levels in PySCF, in r²SCAN and then Hartree–Fock, to choose its frozen core, 2 runs (1 atoms): 2 to 3 s each on 16 vCPUs (AMD EPYC).", "all-electron runs of a free atom in PySCF: a search of its configurations in r²SCAN, and then LDA, PBE0, ωB97M-V, Hartree–Fock, MP2 and CCSD(T), 2 runs (1 atoms): 5 to 6 s each on 16 vCPUs (AMD EPYC).", "all-electron runs of the pair at each distance in PySCF: a search of its configurations in r²SCAN, and then LDA, PBE0, ωB97M-V, Hartree–Fock, MP2 and CCSD(T) (2 atoms): 410 s on 16 vCPUs (AMD EPYC).", "a search of the pair's configurations, in all-electron Hartree–Fock in PySCF (2 atoms): 14 s on 16 vCPUs (Intel Xeon).", "all-electron r²SCAN single points without spin in PySCF, of the pair and its atoms (2 atoms): 21 s on 16 vCPUs (Intel Xeon)."]}